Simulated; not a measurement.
{"formula": "SrMn2Cl6", "space_group": "P-31m", "property": "relaxed structure and formation energy", "method": {"name": "r²SCAN+U+rVV10 (U = 1.7 eV on Mn)", "program": "dft", "known_error": "On oxides and halides with a U in our tests, it missed measured formation enthalpies by 0.03 eV per atom and volumes by 2% on average. Its competing phases and elements may have used any of our builds. Put on one zero, their energies agreed within 0.13 meV per atom in nine of ten, but about one magnetic run in fifty ended in another state."}, "notes": ["A learned potential took the relaxation's first steps, and DFT finished it. No distortion of lower symmetry was looked for, except any that an order of spins or orbitals brings, so the crystal may be unstable against one.", "The hull is built from a list of measured and predicted phases of these elements, in the same method. Most of those were relaxed by a learned potential and then loosely by DFT, which in a few left the potential's cell as it was.", "The energies of the metals with a U, and of O₂, F₂ and Cl₂, each have a shift that is fitted to measured formation enthalpies.", "Our list of phases has no other structure of this formula, so none was compared.", "Its gap is called direct or indirect in the zone of the magnetic cell, which is twice as large as the crystal's primitive cell and folds its bands.", "In our tests on five chlorides and bromides, the gap in r²SCAN with a U was up to 1.5 eV too narrow.", "r²SCAN+U+rVV10 can choose the wrong magnetic order, or give one to a crystal that really has none."], "caution": "Some of these results are doubtful; see the notes after them.", "values": {"formation_energy_eV_per_atom": -2.025, "energy_above_hull_meV_per_atom": 18, "band_gap_eV": 4.42, "gap_is_direct": true, "least_direct_gap_eV": 4.42, "density_g_per_cm3": 2.97, "volume_Å3_per_atom": 25.5, "magnetic_order": "antiferromagnetic", "kind_of_order_is_decided_in_this_method": false, "net_moment_μB_per_formula_unit": 0.0, "dimensions_of_bonding": 3, "is_polar": false, "nearest_neighbours_Å": {"Mn–Cl": 2.54, "Sr–Cl": 2.89}, "neighbours": {"Sr": "6 Cl at 2.89 Å [SrCl₆ octahedron]", "Mn": "6 Cl at 2.54 Å [MnCl₆ octahedron, angles 84 to 94°]", "Cl": "2 Mn at 2.54 Å (96° apart) and 1 Sr at 2.89 Å"}, "shortest_distances_of_other_pairs_Å": {"Mn–Mn": 3.77}, "lowest_mixture_of_other_formulas": [{"formula": "MnCl2", "space_group": "R-3m", "share_of_atoms": 0.667, "formation_energy_eV_per_atom": -1.635, "structure_is_from": "the Materials Project"}, {"formula": "SrCl2", "space_group": "Pnma", "share_of_atoms": 0.333, "formation_energy_eV_per_atom": -2.857, "structure_is_by_analogy": true}], "energy_above_that_mixture_meV_per_atom": 18}, "structure": {"cell": {"a": 6.527, "c": 6.221}, "sites": [["Sr", "1a", 0, 0, 0], ["Mn", "2d", "1/3", "2/3", 0.5], ["Cl", "6k", 0.3618, 0, 0.2691]], "relaxed_in": "r²SCAN+U+rVV10 (U = 1.7 eV on Mn)", "before_relaxation": {"source": "a guess, made by putting other elements into another crystal's structure, and relaxing or resizing it with learned potentials", "space_group": "P-31m", "cell": {"a": 6.531, "c": 6.297}, "sites": [["Sr", "1a", 0, 0, 0], ["Mn", "2d", "1/3", "2/3", 0.5], ["Cl", "6k", 0.3623, 0, 0.2725]]}}, "notes_on_the_results": {"notes": ["Through its 6 Cl, Sr shares corners with 12 Mn. Through its 6 Cl, Mn shares edges with 3 Mn, and corners with 6 Sr.", "The formation energy is relative to fcc Sr (ferromagnetic in r²SCAN+rVV10, unlike the real metal; the moments lower that metal by about 8 meV per Sr atom), Mn's fitted energy and Cl₂'s fitted energy.", "The SrCl₂ in the mixture lies 9 meV per atom below a measured form, which is in space group Fm-3m (COD 1541509).", "The relaxed crystal is itself among the listed phases, one built by analogy with a form of TlMn₂Cl₆.", "The magnetic order is undecided, since the lowest states are too close to rank with confidence.", "The gap depends on the order: in r²SCAN+U+rVV10 and on the same k-points, another state, with a net moment of 10.0 μB per formula unit, has a gap that is 0.12 eV narrower.", "Occupations of the d shells' natural orbitals, out of 1 for each spin, with U = 1.7 eV on Mn: Mn, majority 1.00 × 3, 0.99 × 2 and minority 0.09 × 2, 0.02 × 3."]}, "run_times": {"relaxation_and_ground_state": ["The learned potential PET-OMat, first guess at the structure, which DFT may not use (9 atoms): 12 s on 4 vCPUs (AMD EPYC).", "r²SCAN+U+rVV10 single point, 6 runs (spin-polarised): from 12 s (9 atoms, 4×4×4 k-mesh, light settings) to 32 s (9 atoms, 4×4×4 k-mesh) on 4 vCPUs (Intel Xeon), summing to 2.3 min.", "r²SCAN+U+rVV10 single point, 5 runs (18 atoms, spin-polarised): from 6 s to 15 s (both of those: 32 k-points, light settings) on 16 vCPUs (Intel Xeon), summing to 57 s.", "r²SCAN+U+rVV10 relaxation (9 atoms, 4×4×4 k-mesh, spin-polarised, 5 steps): 8 s on 16 vCPUs (Intel Xeon).", "r²SCAN+U+rVV10 single point with band energies, 2 runs (18 atoms, 96 k-points, spin-polarised): 22 s (bands at 31 k-points) and 23 s (bands at 23 k-points) on 16 vCPUs (Intel Xeon).", "Together these used 39 vCPU-minutes."]}}